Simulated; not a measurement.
{"formula": "Rb2CuCl3F", "space_group": "Amm2", "property": "magnetic ground state among collinear orders", "method": {"name": "r²SCAN+U+rVV10 (U = 3 eV on Cu)", "program": "dft", "known_error": "It can choose the wrong order, or give one to a crystal that really has none, and on three antiferromagnets of divalent Cu in our tests, r²SCAN with a U made the strongest coupling 1.3 to 1.9 times the measured one. Its competing phases and elements may have used any of our builds. Put on one zero, their energies agreed within 0.13 meV per atom in nine of ten, but about one magnetic run in fifty ended in another state."}, "notes": ["The moments are spins alone, and a site's is that within a sphere whose radius is about 0.4 of its atom's shortest bond.", "A label such as Cl1 counts that element's sites, in the structure's order.", "In our tests on five chlorides and bromides, the gap in r²SCAN with a U was up to 1.5 eV too narrow. We have tested no fluoride, whose gap may be several eV too narrow."], "caution": "Some of these results are doubtful; see the notes after them.", "values": {"magnetic_order": "antiferromagnetic", "kind_of_order_is_decided_in_this_method": true, "net_moment_μB_per_formula_unit": 0.0, "site_moments_μB": {"Cu": [0.61, -0.61], "Cl1": [0.09, -0.09], "Cl2": [0.08, -0.08], "F": [0.07, -0.07]}, "list_of_orders": [{"order": "the ground state's order (spins opposed in all of the Cu–Cu pairs at 4.00 Å and all at 6.96 Å)", "energy_meV_per_magnetic_atom": -4.6}, {"order": "spins opposed in none of the Cu–Cu pairs at 4.00 Å and all at 6.96 Å", "energy_meV_per_magnetic_atom": -4.3}, {"order": "spins opposed in all of the Cu–Cu pairs at 4.00 Å and half at 6.96 Å", "energy_meV_per_magnetic_atom": -2.9}, {"order": "spins opposed in none of the Cu–Cu pairs at 4.00 Å and half at 6.96 Å", "energy_meV_per_magnetic_atom": -2.6}, {"order": "parallel spins", "energy_meV_per_magnetic_atom": 0}]}, "structure": {"cell": {"a": 4.001, "b": 9.127, "c": 10.519}, "sites": [["Rb", "4d", 0, 0.2165, 0], ["Cu", "2b", 0.5, 0, 0.2536], ["Cl", "2b", 0.5, 0, 0.4665], ["Cl", "4e", 0.5, 0.2484, 0.248], ["F", "2b", 0.5, 0, 0.0718]], "relaxed_in": "r²SCAN+U+rVV10 (U = 3 eV on Cu)", "starting_structure": "a calculated one, made by putting other elements into a structure from the Materials Project or the Crystallography Open Database and relaxing it with the learned potential PET-OMat"}, "ground_state": {"method": "r²SCAN+U+rVV10", "program": "dft", "energy_above_hull_meV_per_atom": 52}, "notes_on_the_results": {"notes": ["By their coarse meshes of k-points, the list's energies can be several meV off.", "Spins are opposed in all of the Cu–Cu pairs at 4.00 Å. The spins form alternating (102) layers, 3.2 Å apart.", "This is the lowest state found from seven collinear starts. The list's distances and energies, per Cu, are from rougher runs with fewer k-points, on the structure relaxed from parallel spins. With the full k-points, and relaxed only where that promised a gain, this state lies 4.7 meV per Cu below parallel spins. Relaxing this order promised next to no gain, so its structure is the one to which the parallel start relaxed. The list leaves out further states, from −0.3 up.", "The electrons with a U may settle in several states, and this is the lowest that a search found in this cell."]}}